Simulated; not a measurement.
{"formula": "La2RhAg", "space_group": "R3m", "property": "electric field gradients and quadrupole couplings", "method": {"name": "r²SCAN", "program": "dft", "known_error": "In our tests on 74 crystals, 83 quadrupole couplings of various elements lay typically 10% from the measured ones, and within 25% four times in five, though small ones can be far off."}, "notes": ["The gradients are for atoms at rest. Vzz is the tensor's principal value of largest size. A coupling is the size of eQVzz/h, for the isotope's tabulated quadrupole moment Q (Stone, IAEA, INDC(NDS)-0833, 2021). A site's number counts its element's sites in the structure's order."], "caution": "Some of these results are doubtful; see the notes after them.", "structure": {"cell": {"a": 4.193, "c": 22.605}, "sites": [["La", "3a", 0, 0, 0], ["La", "3a", 0, 0, 0.1943], ["Rh", "3a", 0, 0, 0.5962], ["Ag", "3a", 0, 0, 0.4318]], "relaxed_in": "r²SCAN", "starting_structure": "a calculated one from the Alexandria database"}, "values": {"sites": {"La1": {"Vzz_1e21_V_per_m2": 0.77, "asymmetry": 0.0, "Vzz_axis": "along c", "isotope": "139La", "quadrupole_coupling_size_MHz": 3.85, "highest_NQR_line_MHz": 0.824}, "La2": {"Vzz_1e21_V_per_m2": 1.35, "asymmetry": 0.0, "Vzz_axis": "along c", "isotope": "139La", "quadrupole_coupling_size_MHz": 6.71, "highest_NQR_line_MHz": 1.44}, "Rh": {"Vzz_1e21_V_per_m2": -4.68, "asymmetry": 0.0}, "Ag": {"Vzz_1e21_V_per_m2": -1.21, "asymmetry": 0.0}}}, "ground_state": {"method": "r²SCAN", "program": "dft", "energy_above_hull_meV_per_atom": 65, "magnetic_order": "none"}, "notes_on_the_results": {"notes": ["At Rh and Ag, a coarser mesh of k-points may change the gradient by up to a quarter, or by 0.04 × 10²¹ V/m² where it is small.", "The remaining notes are on the crystal's structure and ground state.", "The crystal lies 65 meV per atom above another structure of this formula, one built by analogy with a form of La₂CoAg, in space group P2_1/m."]}, "run_times": {"this_property": ["r²SCAN single point with electric field gradients, 2 runs (4 atoms): 20 s (4,000 k-points) and 48 s (10,584 k-points) on 16 vCPUs (Intel Xeon)."]}}